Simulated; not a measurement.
{"formula": "GaAl2Sb3", "space_group": "Cc", "property": "point defect", "of": {"defect": "Sb on Ga's site"}, "method": {"name": "HSE06 supercell at one k-point, with the atoms held where r²SCAN+rVV10 left them after a search in PBEsol, and corrected for its size", "program": "VASP 6.6.1, with our DFT code for the band gap and the permittivities, and pydefect 0.10.1 for the correction", "known_error": "This sort of defect wasn't checked systematically, but donors' levels deeper than 0.1 eV were 0.3 eV from measured ones on average, and anion vacancies' 0.5 eV."}, "notes": ["Charges from +2 to 0 were calculated, in a supercell of 48 atoms whose images lie 11.5 Å apart. There, at one mean-value k-point, away from Γ, VASP relaxed eight defect structures with PBEsol, and then, with r²SCAN+rVV10, the best at each charge that the defect held. A relaxation stops, often at its first step in the second functional, once it is predicted to gain under 4 meV more in the first or 8 meV in the second, and that gain is counted. One that runs out of steps may have up to 50 meV left. The size correction (after Kumagai and Oba) uses a static permittivity of 12.7 to 12.8 by axis.", "Only the nearest neighbours are listed, so longer bonds may be left out.", "The remaining notes are on the crystal's structure and ground state.", "The gap in r²SCAN+rVV10 is typically 20 to 30% too narrow, by our tests.", "With spin–orbit coupling a gap in r²SCAN+rVV10 is usually too narrow, so it needn't be nearer the real one than the gap without."], "caution": "Some of these results are doubtful; see the notes after them.", "structure": {"cell": {"a": 7.518, "b": 13.024, "c": 7.519, "beta": 109.38}, "sites": [["Ga", "4a", 0, 0.0828, 0], ["Al", "4a", -0.0003, 0.2496, 0.5], ["Al", "4a", 0.0005, 0.4165, 1.0003], ["Sb", "4a", 0.1244, 0.0826, 0.3736], ["Sb", "4a", 0.1244, 0.2489, 0.8752], ["Sb", "4a", 0.1266, 0.4166, 0.3756]], "relaxed_in": "r²SCAN+rVV10", "starting_structure": "a calculated one from the Alexandria database"}, "values": {"host_band_gap_eV": 1.58, "stable_charges": [2, 1, 0], "further_charges_may_be_stable": true, "transition_levels": [{"charges": "+2/+1", "above_valence_band_eV": 0.54, "below_conduction_band_eV": 1.05}, {"charges": "+1/0", "above_valence_band_eV": 0.87, "below_conduction_band_eV": 0.71}]}, "ground_state": {"method": "r²SCAN+rVV10", "program": "our DFT code", "energy_above_hull_meV_per_atom": 3, "magnetic_order": "none"}, "notes_on_the_results": {"notes": ["VASP then ran HSE06 on three of the defect's structures and on the perfect cell, with the atoms held. Those are the states that were stable in r²SCAN or might become so, and the hybrid hasn't tested any other charge. The valence-band top is the perfect cell's highest level, moved by r²SCAN's step from its k-point to the true top, and the gap of 1.6 eV is HSE06's by our DFT code. These values leave out spin–orbit coupling, which narrows the ground state's gap by 0.21 eV.", "As the Fermi level rises through the gap, the defect's charge goes from +2 to +1, then 0. (+2/+1) lies 0.54 eV above the valence-band top and 1.05 eV below the conduction-band bottom. (+1/0) lies 0.87 eV above the valence-band top and 0.71 eV below the conduction-band bottom. No negative state was found to be stable in the gap.", "Counting from the valence-band top, the study from r²SCAN+rVV10's energies, in the same gap, has (+2/+1) at 0.43 eV; (+1/0) at 0.79 eV.", "At a charge of +2, it has 4 Sb at 2.84 Å, where Ga had 4 Sb at 2.65 Å. At a charge of +1, with one unpaired electron and 83% of the atoms' spin on five Sb, it has 4 Sb at 2.88 to 2.91 Å, where Ga had 4 Sb at 2.65 Å. At a charge of 0, it has 4 Sb at 2.90 to 2.98 Å, where Ga had 4 Sb at 2.65 Å.", "No run was made at a negative charge, since the search stops where PBEsol shows no level of the defect's own for more electrons, so such a state isn't ruled out."]}, "run_times": {"this_property": ["Our DFT code, r²SCAN single point, 2 runs (12 atoms): 10 s (3×3×3 k-mesh) and 43 s (5×5×5 k-mesh) on 4 vCPUs.", "Our DFT code, r²SCAN single point with band energies (12 atoms, 3×3×3 k-mesh, bands at 76 k-points): 12 s on 16 vCPUs (Intel Xeon).", "Our DFT code, r²SCAN single point with band energies, 4 runs (12 atoms): from 11 s (3×3×3 k-mesh, bands at 9 k-points) to 20 s (4×4×4 k-mesh, bands at 4 k-points) on 4 vCPUs (AMD EPYC), summing to 67 s.", "Our DFT code, HSE06 single point with band energies (12 atoms, 36 k-points, bands at 2 k-points): 2.2 min on 16 vCPUs (AMD EPYC).", "Our DFT code, r²SCAN DFPT Γ-point phonons, permittivity and Born charges with their ground state (12 atoms, 4×4×4 k-mesh, 6×6×6 k-mesh for the density and further k-points of its own for the field's response): 4.3 min on 16 vCPUs (AMD EPYC).", "pydefect, finite-size charge corrections, 8 runs: 2 to 3 s each on 4 vCPUs (Intel Xeon), summing to 17 s.", "Its runs, timed or not, include those on the perfect crystal, and the semilocal search for the defect's structures."]}}